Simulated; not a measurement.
{"formula": "Ca8PdAu5", "space_group": "I-4", "property": "Bader charges", "method": {"name": "r²SCAN, with Bader's analysis of the density", "program": "our DFT code", "known_error": "In our tests on over 100 crystals, our DFT code's and VASP's mean charges of an element differed by 0.01 e in the median, and by about 0.3 e at most, in perchlorates, where our DFT code's match a calculation with all the electrons."}, "notes": ["A Bader charge is not an oxidation state: in a salt it's usually smaller, and in an alloy it also counts how the atoms share the space.", "Our own script averages the atoms' charges, and gives any maximum of the density on a bond between two like atoms of a non-metal or metalloid to those atoms.", "Electrons between the atoms, as in an electride, count as an atom's unless the density has a maximum there.", "The values leave out spin–orbit coupling."], "values": {"mean_charges_e": {"Ca": 1.36, "Pd": -1.91, "Au": -1.79}, "mean_basin_volumes_Å3": {"Ca": 15.0, "Pd": 40.2, "Au": 41.3}}, "structure": {"cell": {"a": 9.005, "c": 9.055}, "sites": [["Ca", "8g", 0.0664, 0.3135, 0.945], ["Ca", "8g", 0.0695, 0.1803, 0.305], ["Pd", "2a", 0, 0, 0], ["Au", "2c", 0, 0.5, 0.25], ["Au", "8g", 0.1232, 0.2492, 0.625]], "relaxed_in": "r²SCAN", "starting_structure": "a calculated one from the Alexandria database"}, "ground_state": {"method": "r²SCAN", "program": "our DFT code", "energy_above_hull_meV_per_atom": 41, "magnetic_order": "none"}, "run_times": {"this_property": ["Our DFT code, r²SCAN single point with Bader charges (14 atoms, 256 k-points): 17 s on 16 vCPUs (AMD EPYC)."]}}